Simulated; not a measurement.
{"formula": "C4H4CuIN2S", "space_group": "P-1", "property": "band gap", "method": {"name": "HSE06, without phonons or spin–orbit coupling, but for the values that name the coupling", "program": "dft", "known_error": "In our tests on 80 compounds of Cu or Ag, HSE06 missed the measured gap by 0.35 eV on average, and was usually too narrow."}, "notes": ["The change that spin–orbit coupling makes to the gap is from HSE06 made self-consistent with it.", "Coordinates of k are in the reciprocal axes of the conventional cell.", "The remaining notes are on the crystal's structure and ground state.", "r²SCAN binds monovalent Cu in halides too weakly against divalent Cu and the metal, by 0.3 to 0.5 eV for each Cu atom in our tests against measurement. So it makes the real CuCl, CuBr and CuI unstable, and halides with less Cu too stable."], "structure": {"cell": {"a": 7.134, "b": 7.879, "c": 13.991, "alpha": 75.2, "beta": 81.59, "gamma": 64.33}, "sites": [["Cu", "2i", 0.1519, 0.1822, 0.2514], ["Cu", "2i", 0.1631, 0.5201, 0.7098], ["C", "2i", 0.0476, 0.2295, 0.4752], ["C", "2i", 0.0774, 0.7257, 0.3608], ["C", "2i", 0.1941, 0.0666, 0.0655], ["C", "2i", 0.2448, 0.5596, 0.3978], ["C", "2i", 0.2563, 0.5063, 0.5001], ["C", "2i", 0.2657, 0.9561, 0.9937], ["C", "2i", 0.4337, 0.7822, 0.0161], ["C", "2i", 0.4551, 0.845, 0.1716], ["N", "2i", 0.0619, 0.1767, 0.5761], ["N", "2i", 0.117, 0.6058, 0.5628], ["N", "2i", 0.2819, 0.0139, 0.1523], ["N", "2i", 0.4764, 0.2674, 0.8973], ["H", "2i", 0.0477, 0.7855, 0.2829], ["H", "2i", 0.0602, 0.2046, 0.0529], ["H", "2i", 0.1806, 0.0488, 0.6054], ["H", "2i", 0.1922, 1.0044, 0.9236], ["H", "2i", 0.3593, 0.4736, 0.3498], ["H", "2i", 0.3841, 0.3755, 0.5341], ["H", "2i", 0.3515, 0.397, 0.8788], ["H", "2i", 0.5041, 0.6822, 0.9671], ["S", "2i", 0.2363, 0.0862, 0.407], ["S", "2i", 0.4172, 0.2212, 0.7241], ["I", "2i", 0.1163, 0.5256, 0.1421], ["I", "2i", 0.2659, 0.7653, 0.7631]], "relaxed_in": "r²SCAN+rVV10", "starting_structure": "a measured one from the Crystallography Open Database"}, "values": {"band_gap_eV": 1.92, "gap_type": "indirect, but nearly direct", "valence_top_at": "zone-boundary point k = (0, 0, 0.5)", "conduction_bottom_at": "zone-boundary point k = (0, 0.5, 0)", "least_direct_gap_eV": 1.94, "least_direct_gap_at": "zone-boundary point k = (0, 0.5, 0)", "band_gap_with_spin_orbit_eV": 1.88, "gap_type_with_spin_orbit": "direct, or nearly so", "least_direct_gap_with_spin_orbit_eV": 1.88}, "ground_state": {"method": "r²SCAN+rVV10", "program": "dft", "energy_above_hull_meV_per_atom": 225, "band_gap_eV": 0.88, "band_gap_with_spin_orbit_eV": 0.87, "magnetic_order": "none"}, "run_times": {"this_property": ["HSE06 single point with band energies, 2 runs (52 atoms): 33 s (8 k-points, bands at 2 k-points) and 42 s (18 k-points, bands at 6 k-points) on 32 vCPUs (AMD EPYC).", "HSE06+SOC single point with band energies (52 atoms, 8 k-points, bands at 2 k-points): 3.1 min on 32 vCPUs (AMD EPYC).", "Together these used 2.3 vCPU-hours."]}}